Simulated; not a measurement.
{"formula": "Ba2Ag3GaSn4", "space_group": "P-4m2", "property": "phonon-limited electrical resistivity", "method": {"name": "An attempt at harmonic phonons and their coupling to the electrons by linear response in r²SCAN, without spin–orbit coupling", "program": "dft", "known_error": "In our tests, several metals that have been made had an imaginary phonon in PBEsol, and of the 48 that didn't, three had one in r²SCAN."}, "values": {"resistivity_300K_microohm_cm": null}, "structure": {"cell": {"a": 4.75, "c": 11.842}, "sites": [["Ba", "2g", 0, 0.5, 0.2435], ["Ag", "1a", 0, 0, 0], ["Ag", "2g", 0, 0.5, 0.6363], ["Ga", "1b", 0.5, 0.5, 0], ["Sn", "1c", 0.5, 0.5, 0.5], ["Sn", "1d", 0, 0, 0.5], ["Sn", "2g", 0, 0.5, 0.8704]], "relaxed_in": "r²SCAN", "starting_structure": "a calculated one from the Alexandria database"}, "ground_state": {"method": "r²SCAN", "program": "dft", "energy_above_hull_meV_per_atom": 8, "magnetic_order": "none"}, "notes_on_the_results": {"notes": ["No value is given. In r²SCAN it has an imaginary harmonic phonon, of 3.0i meV at Γ. The crystal may distort, or be held by its atoms' own motion, or the functional may be wrong. A mode this small can also come from too few k-points. Over the two modes of that frequency, Sn has 48% of the atoms' mean square displacement, Ag 28% and Ga 20%. That displacement is 100% in the plane of a and b. Of the mean square motion between Sn and its nearest neighbours (Ag and Ga), nearly all is across the bonds."]}, "run_times": {"this_property": ["r²SCAN single point, 2 runs (10 atoms): 6 s (32 k-points) and 35 s (384 k-points) on 4 vCPUs (Intel Xeon).", "r²SCAN relaxation (10 atoms, 144 k-points, 2 steps): 13 s on 16 vCPUs (Intel Xeon).", "r²SCAN DFPT electron–phonon coupling with its ground state, Boltzmann resistivity and Eliashberg equations, stopped early after an imaginary phonon (10 atoms, 243 k-points, 9-point q-mesh): 4.4 min on 60 vCPUs (Intel Xeon).", "Together these used 4.5 vCPU-hours."]}}